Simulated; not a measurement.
{"formula": "Ra2YbTaO6", "space_group": "Fm-3m", "property": "effective masses", "method": {"name": "r²SCAN without spin–orbit coupling or phonons, as the bare bands' conductivity masses, averaged over each edge's carriers at 300 K", "program": "The DFT code and BoltzTraP2 26.3.1", "known_error": "We have no test on magnets or on bands as narrow as its electrons', whose masses depend strongly on the functional, and whose real carriers often hop as small polarons."}, "notes": ["The distance to the next band is the least at one k-point, among the states within 0.1 eV of the edge.", "The masses are averaged over magnetic domains.", "A density-of-states mass is that of one band with both spins which would hold as many carriers.", "Spin–orbit coupling on its heavy atoms can change the masses markedly.", "The moments are held in their order, which a real crystal may have lost at 300 K. Another order, even of nearly the same energy, can halve or double a heavy mass.", "The remaining notes are on the crystal's structure and ground state.", "Nearly all the compounds of Ra from which the hull is built are copies of like elements' compounds, so a missing competing phase is likelier than usual.", "r²SCAN binds trivalent Yb too weakly, by about 0.6 eV for each Yb atom beyond its usual error, and divalent YbCl₂ by 0.4, in our tests against measurement. It also puts Yb's filled 4f levels too high, which narrows the gap of a compound of divalent Yb or closes it.", "Beside the open 4f shell of trivalent Ce, Eu or Yb, the gap in r²SCAN usually opens at the 4f levels, and was 4 to 8 times too narrow in our tests on five oxides.", "With spin–orbit coupling a gap in r²SCAN is usually too narrow, so it needn't be nearer the real one than the gap without.", "r²SCAN can choose the wrong magnetic order, or give one to a crystal that really has none."], "caution": "Some of these results are doubtful; see the notes after them.", "structure": {"cell": {"a": 8.484}, "sites": [["Ra", "8c", 0.25, 0.25, 0.25], ["Yb", "4a", 0, 0, 0], ["Ta", "4b", 0.5, 0.5, 0.5], ["O", "24e", 0.2635, 0, 0]], "relaxed_in": "r²SCAN", "starting_structure": "a guess, made by putting other elements into another crystal's structure, with its cell estimated from like compounds, by learned potentials and a fit to DFT's volumes"}, "values": {"electron_mass_mₑ": 13, "electron_density_of_states_mass_mₑ": 6.4, "effective_density_of_conduction_states_at_300_K_per_cm3": 4.1e+20, "conduction_bottom_at": "L", "distance_to_the_next_conduction_band_of_its_spin_eV": 2.93, "distance_to_the_conduction_bottom_of_the_other_spin_eV": 2.88, "hole_mass_mₑ": 2.6, "hole_density_of_states_mass_mₑ": 2.8, "effective_density_of_valence_states_at_300_K_per_cm3": 1.2e+20, "valence_top_at": "Γ", "distance_to_the_next_valence_band_of_its_spin_eV": 0.0, "distance_to_the_valence_top_of_the_other_spin_eV": 0.32}, "ground_state": {"method": "r²SCAN", "program": "dft", "energy_above_hull_meV_per_atom": 0, "magnetic_order": "ferromagnetic", "kind_of_order_is_decided_in_this_method": false}, "notes_on_the_results": {"notes": ["Two bands of one spin meet at the valence top, to within 5 meV.", "The gap of these bands, 0.80 eV, is well under HSE06's, 4.65, so their edges may be other states than the real ones, or have other shapes.", "The remaining notes are on the crystal's structure and ground state.", "The magnetic order is undecided, since the lowest states are too close to rank with confidence."]}, "run_times": {"this_property": ["r²SCAN single point with band energies, 5 runs (10 atoms, 7×7×7 k-mesh, spin-polarised): from 13 s (bands at 44 k-points) to 39 s (bands at 320 k-points) on 16 vCPUs, summing to 1.9 min.", "BoltzTraP2, band interpolation and Boltzmann transport (10 atoms, 12 bands, 251 irreducible k-points): 7 s on 4 vCPUs (AMD EPYC).", "Together these used 31 vCPU-minutes."]}}